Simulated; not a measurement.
{"formula": "BaGa(BO3)F2", "space_group": "P6_3/m", "property": "point defect", "of": {"defect": "Cr on Ga's site"}, "method": {"name": "r²SCAN supercell at one k-point, searched from several starting structures in PBEsol, corrected for its size, and set against HSE06's band edges", "program": "VASP 6.6.1, with our DFT code for the band edges and the permittivity, and pydefect 0.10.1 for the correction", "known_error": "Twenty-nine levels of Ti to Cu, nearly all in tetrahedral semiconductors, were 0.2 eV from measured ones on average, but both in gaps of over 3.5 eV were 0.8 too high; formation energies were 0.5 eV off for Schottky and Frenkel pairs, nearly all in halides, and a like calculation of neutral oxygen vacancies was 0.8 eV off."}, "notes": ["Charges from +3 to −1 were calculated, in a supercell of 64 atoms whose images lie 9.6 Å apart. There, at one mean-value k-point, away from Γ, VASP relaxed 24 defect structures with PBEsol, and then, with r²SCAN, the best at each charge that the defect held. A relaxation stops, often at its first step in the second functional, once it is predicted to gain under 4 meV more in the first or 8 meV in the second, and that gain is counted. One that runs out of steps may have up to 50 meV left. The size correction (after Kumagai and Oba) uses a static permittivity of 9.4 to 10.1 by axis.", "Only the nearest neighbours are listed, so longer bonds may be left out.", "The remaining notes are on the crystal's structure and ground state.", "The gap in r²SCAN is typically 20 to 30% too narrow, by our tests."], "caution": "Some of these results are doubtful; see the notes after them.", "values": {"stable_charges": null, "transition_levels": null, "formation_energy_with_fermi_level_at_valence_band_top_eV": null, "formation_energy_with_fermi_level_in_mid_gap_eV": null}, "structure": {"cell": {"a": 4.894, "c": 9.579}, "sites": [["Ba", "2b", 0, 0, 0], ["Ga", "2c", "1/3", "2/3", 0.25], ["B", "2d", "2/3", "1/3", 0.25], ["O", "6h", 0.3753, 0.0652, 0.25], ["F", "4f", "1/3", "2/3", 0.0457]], "relaxed_in": "r²SCAN", "starting_structure": "a measured one from the Crystallography Open Database"}, "ground_state": {"method": "r²SCAN", "program": "our DFT code", "energy_above_hull_meV_per_atom": 0, "magnetic_order": "none"}, "notes_on_the_results": {"notes": ["The band edges are HSE06's, by our DFT code, 7.2 eV apart. Aligned by the mean electrostatic potential, HSE06's valence-band top lies 0.86 eV below r²SCAN's, and its conduction-band bottom 0.37 eV above r²SCAN's, whose gap is 5.98 eV with the supercell's settings. Unless it is said below, a deep level stays put while those edges move, so its depth changes by that edge's shift.", "The defect's levels aren't settled, since at a charge of +3 a run didn't finish or didn't settle.", "The study goes on without counting those runs of the defect, so none of the numbers below is settled. As the Fermi level rises through the gap, the defect's charge goes from +2 to +1, then 0, then −1. (+2/+1) lies 0.79 eV above the valence-band top and 6.42 eV below the conduction-band bottom. (+1/0) lies 2.96 eV above the valence-band top and 4.25 eV below the conduction-band bottom. (0/−1) lies 5.20 eV above the valence-band top and 2.01 eV below the conduction-band bottom.", "At a charge of +2, with one unpaired electron and 82% of the atoms' spin on one Cr, it has 3 O at 1.69 to 1.77 Å and 2 F at 1.84 Å, where Ga had 3 O at 1.86 Å and 2 F at 1.96 Å. At a charge of +1, with two unpaired electrons and 92% of the atoms' spin on one Cr, it has 3 O at 1.79 Å and 2 F at 1.89 Å, where Ga had 3 O at 1.86 Å and 2 F at 1.96 Å. At a charge of 0, with three unpaired electrons and 96% of the atoms' spin on one Cr, it has 3 O at 1.89 to 1.93 Å and 2 F at 1.92 Å, where Ga had 3 O at 1.86 Å and 2 F at 1.96 Å. At a charge of −1, with four unpaired electrons and 97% of the atoms' spin on one Cr, it has 2 F at 1.99 Å and 3 O at 2.06 Å, where Ga had 3 O at 1.86 Å and 2 F at 1.96 Å.", "Formation energy, not settled: 0.92 eV with the Fermi level in mid-gap (−2.84 eV at the valence-band top and −1.09 eV at the conduction-band bottom), under the conditions of growth that favour the defect most, with chemical potentials, counted from the elements at 0 K, of −4.44 eV for Cr and −3.71 eV for Ga, in equilibrium with solid BaF₂ from the Materials Project, solid BaB₂O₃F₂ from our own calculations and solid Cr₂O₃ from the Materials Project. Where the energy is below zero, the defect would form until it had moved the Fermi level.", "At a charge of +1 the defect can capture an electron from the conduction-band bottom, which frees 4.25 eV. Its luminescence isn't settled, since its levels aren't, so these numbers are only for information. The atoms then move, by 3.3 amu^½ Å in mass-weighted distance, and give 1.52 eV to phonons, so the emission peaks at 2.73 eV. Of that relaxation, 0.53 eV is the correction for the cell's size, mostly for the ions' polarisation beyond it. The motion and its forces are only those within the cell. By the forces that set off that motion, the phonons' mean energy is 94 meV, and so the Huang–Rhys factor is 16. That makes the band 0.89 eV wide at half its height in the cold, and 0.92 eV at 300 K. The two states' parabolas cross 1.2 eV up, which is the classical barrier to capture without light. Any error in HSE06's gap passes into these energies.", "At a charge of +3 at least one starting structure didn't settle, or rearranged the whole cell, and is left out. Where Cr has a partly filled d or f shell, its levels are less sure, since r²SCAN misplaces such a shell."]}, "run_times": {"this_property": ["Our DFT code, r²SCAN single point (16 atoms, 75 k-points): 12 s on 4 vCPUs (AMD EPYC).", "Our DFT code, HSE06 single point with band energies (16 atoms, 32 k-points, bands at 1 k-point): 29 s on 16 vCPUs (AMD EPYC).", "Our DFT code, r²SCAN single point with band energies (16 atoms, 108 k-points, bands at 4 k-points): 19 s on 4 vCPUs (Intel Xeon).", "Our DFT code, r²SCAN DFPT Γ-point phonons, permittivity and Born charges with their ground state (16 atoms, 75 k-points, further k-points of its own for the field's response): 20 s on 16 vCPUs (AMD EPYC).", "pydefect, finite-size charge corrections, 23 runs: 2 to 4 s each on 4 vCPUs, summing to 57 s.", "Its runs, timed or not, include those on the perfect crystal, and any on an element, but not those behind its hull of competing phases."]}}